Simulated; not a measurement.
{"formula": "MnRuRhSi", "space_group": "F-43m", "property": "optical response and colour of a metal", "method": {"name": "r²SCAN", "program": "dft", "known_error": "In our tests on 21 metals, its reflectance near 633 nm missed the measured one by 4 percentage points in the median, but by 19 to 28 in copper, TiN and AuAl₂, and in an earlier test by 38 in VN."}, "notes": ["The spectrum is that of independent particles, without local fields or spin–orbit coupling. The free electrons' damping isn't calculated, but taken as 0.1 eV. The transitions between bands are smeared by 0.1 eV, and their lifetimes, which would smooth peaks and dips, are left out.", "A reflectance is a flat surface's at normal incidence, and the colour is that of its mirror reflection in daylight. They and ε are means over polarisations. The film is free-standing and has that mean ε, and the sunlight is AM1.5G. The sphere is far smaller than the wavelength, and a value for a range is a mean over photon energy.", "These are the figures of the magnetic order that is given, and can change much with that order. The plasma energy and colour can be far off if the moments are false. Its magnetic order, with its orbitals, has less symmetry than the structure, and so adds to any difference between polarisations. Domains, or warmth, would average that part out.", "The lowest plasmon is taken as the first energy at which ε₁ rises through zero with an ε₂ under 2, or under 5 if that zero is sharp. The strongest peak of energy loss can lie far higher. Over 8 eV ε₁ often grazes zero, so the plasmon can be many eV wide, and another zero could have counted. Its energy hasn't been tested against measurement.", "The remaining notes are on the crystal's structure and ground state.", "r²SCAN can give a metal moments that are too large, or that the real one lacks, and can choose the wrong order."], "caution": "The crystal's structure or ground state is in some doubt; see the notes after the results.", "values": {"unscreened_plasma_energy_of_free_electrons_eV": 3.08, "polarisation_of_plasmon_and_onset": "in the direction in which the crystal conducts best", "lowest_plasmon_eV": 19.92, "interband_onset_eV": null, "reflectance_percent": {"450 nm": 48, "550 nm": 47, "633 nm": 51, "650 nm": 52}, "permittivity_at_633_nm": {"ε1": 6.4, "ε2": 22}, "interband_ε2": {"0.5 eV": 46, "0.75 eV": 25, "1 eV": 20, "1.25 eV": 24, "1.5 eV": 25, "2 eV": 21, "3 eV": 18, "5 eV": 9.7}, "colour_CIELAB": {"L*": 75, "a*": 3, "b*": 0, "C*": 3}, "sunlight_absorbed_by_an_opaque_piece_percent": 48, "daylight_through_a_10_nm_film_percent": 24, "width_of_hyperbolic_range_eV": null, "absorption_of_a_small_sphere_in_water_um2_per_um3": {"400 to 700 nm": 11, "700 to 1350 nm": 4.2}, "mean_interband_ε2_from_800_to_2500_nm": 25}, "structure": {"cell": {"a": 5.918}, "sites": [["Mn", "4a", 0, 0, 0], ["Ru", "4c", 0.25, 0.25, 0.25], ["Rh", "4d", 0.75, 0.75, 0.75], ["Si", "4b", 0.5, 0.5, 0.5]], "relaxed_in": "r²SCAN", "starting_structure": "a calculated one from the Alexandria database"}, "ground_state": {"method": "r²SCAN", "program": "dft", "energy_above_hull_meV_per_atom": 15, "magnetic_order": "antiferromagnetic"}, "notes_on_the_results": {"notes": ["The free electrons' plasma energy is 3.08 eV (3.7 at 40° from a, 3.7 at 36° from c and 0.9 at 55° from a). The plasmon is given for light polarised in the direction in which the crystal conducts best. That polarisation's ε₁ first rises through zero at 0.89 eV, but with an ε₂ of 22 that is too damped to count as a plasmon. The lowest zero that is sharp, or has little loss, is the plasmon at 19.92 eV.", "For light polarised in the direction in which the crystal conducts best, the ε₂ of the transitions between bands is already over 1 at 0.3 eV, the lowest energy that is looked at, so no onset is given. A clear window, in which it stays under 1 just above the plasmon, is looked for only where the plasmon lies under 5 eV.", "At 633 nm, depending on the polarisation, the reflectance runs from 51 to 53%, a contrast of 2 points.", "The absorption of a small sphere of it in water has no strong, clear peak between 0.5 and 5 eV, but rises to 54 μm² per μm³ by 5 eV. The sphere's plasmon needs ε₁ near −3.5 and a small ε₂.", "From 0.3 eV, the lowest energy that is looked at, to 0.88 eV, ε₁ is negative for one polarisation and positive for another, and that is the widest of several such stretches. But to count as hyperbolic it has to be larger in size than ε₂ in both, and no such range is 0.05 eV wide. Within that stretch it comes nearest at 0.30 eV, where ε is −78 + 102i at 45° from a and 47 + 35i at 55° from a.", "The order of its spins splits polarisations that the structure makes alike, so its contrast between polarisations and any hyperbolic range may owe something to that order, and aren't given as values.", "The remaining notes are on the crystal's structure and ground state.", "In its magnetic order, a distortion strains the crystal by up to 0.3% and shifts atoms by up to 0.04 Å, which is averaged out in the structure that is given."]}, "run_times": {"this_property": ["r²SCAN single point with independent-particle optics (16 atoms, 1,024 k-points, 232 bands, k·p interpolation between the k-points, spin-polarised): 4.2 min on 16 vCPUs (AMD EPYC)."]}}